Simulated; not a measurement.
{"material": "amorphous Zr₂Al₂O₇", "defect": "Mn in place of Zr", "method": "These results are calculated by density functional theory, in the hybrid HSE06 unless a key names another functional. The film is modelled by 6 periodic cells, with no surface, which were chosen from 8 for a low energy and a wide gap. First the learned potential PET-MAD-S 1.6 quenched them from the melt at about 60 K/ps, with springs to keep hot anions from pairing. r²SCAN then aged each by keeping whichever of over 100 local disturbances lowered it, and r²SCAN+rVV10 relaxed it to zero stress. Plain r²SCAN then relaxed its atoms once more. Each site is a random Zr atom of a cell. The film only relaxes about the defect, and isn't melted or annealed with it, so an impurity that was there during growth may be bonded otherwise. Our plane-wave PAW DFT code relaxed each charge at fixed volume and spin, first in r²SCAN (500 eV) from distorted starts and from the neighbouring charges' structures, and then in HSE06 (450 eV) from the best of those, at Γ. Spin–orbit coupling and zero-point motion are left out. Charged cells have Kumagai and Oba's correction, and vertical levels that of Gake et al., both in our own code, with the film's dielectric constants from perturbation theory in r²SCAN, at Γ in one to three of its cells.", "known_error": "In our tests, mostly on vacancies, H and main-group guests in oxides and nitrides, a site's thermodynamic level in HSE06 moved by 0.05 eV in VASP at the same structures (root mean square), by 0.2 in a cell four times as large, and by 0.2 with 60% more starts, which moved a mean of six sites by 0.1. Most hardly moved, and a few by 1 eV or more. Those starts moved HSE06's vertical levels by 0.4 eV, and formation energies in both HSE06 and r²SCAN by 0.2, apart from two sites in Si₃N₄. Where we compared them, HSE06's gaps of such cells lay from about 1.5 eV under measured ones (SiO₂ and AlN) to about 1 over (Nb₂O₅), so whether a level near an edge is in a real film's gap isn't settled.", "check_against_measurements": "In HSE06, eleven vertical levels in amorphous oxides were 0.9 eV from measured absorption, photoemission and detrapping energies (root mean square), which misses our bar of 0.6, though an absorption also has the attraction that these leave out. The error in a change was 1.2 eV, against 2.1 for predicting none. HSE06's thermodynamic levels in two silicate glasses failed against redox potentials in melts: under 80% of pairs were in order, and changes were worse than predicting none. A melt compensates each charge and these cells don't, and the errors follow the defect's charge, by about 1 eV for each unit.", "definitions": "A level is the Fermi level at which two relaxed charges are equal in energy, whatever barrier lies between them. A vertical level keeps the atoms of its first charge, and has no attraction between electron and hole. Each method's edges are its own highest filled and lowest empty levels of the same cell with nothing added. They can be tail states, and they and the film's own traps can lie on the miscoordinated atoms that a fast quench leaves. U is the level at which a charge gains an electron less that at which it loses one. It is given only at sites where every carrier is on or beside the defect, and the spin on the Mn changes in both steps with no bond between anions made or broken, so its mean needn't be the difference of the mean levels. A carrier counts as spread if under about half of it lies in a sphere of 15 atoms' volume. So small a cell can't hold a shallow, hydrogen-like state. A state with no unpaired electron is spin-restricted. Each method has its own state of each charge, which is the lowest that it found, except that one with a spread carrier has to be 0.7 eV lower to count, and one with a carrier trapped elsewhere 0.5 eV. Charges that weren't tried can be lower, as the film itself can trap further carriers. A bond is any contact within 0.45 Å of the covalent radii's sum that no third atom bridges at over 80°. Formation energies have the Fermi level at the method's own valence edge, and exchange atoms with δ-Mn and ω-Zr. They leave out what the glass itself gained, where undoing the defect shows a gain. If the Mn held all the change, its formal valence would be the charge plus 4. An atom's spin or share is that in its Voronoi cell.", "charges_tried": ["+1", "0", "−1", "−2"], "site": "2 of 6", "place_angstrom": [4.92, 5.83, 7.11], "bonds_of_the_Zr_that_was_there_in_r2scan": "O at 2.00, O at 2.01, O at 2.10, O at 2.21, O at 2.25, O at 2.27, O at 2.39 Å", "the_host_cells_atoms_by_number_of_bonds_in_r2scan": {"Al": {"4": 7, "5": 10, "6": 3}, "O": {"2": 1, "3": 44, "4": 24, "5": 1}, "Zr": {"5": 1, "6": 4, "7": 10, "8": 5}}, "structure_before_relaxing_made_from_the_r2scan_host": {"lattice_angstrom": [[10.906, -0.056, -0.169], [-0.057, 10.584, 0.031], [-0.17, 0.031, 10.558]], "positions_angstrom": {"Al1": [3.55, 3.93, 9.39], "Al2": [6.1, 5.06, 1.66], "Al3": [6.37, 8.73, 8.16], "Al4": [2.34, 6.41, 5.36], "Al5": [7.37, 2.56, -0.12], "Al6": [3.26, 8.27, 7.89], "Al7": [9.19, 10.02, 7.3], "Al8": [7.34, 7.09, 10.39], "Al9": [6.21, 3.18, 7.43], "Al10": [3.85, 9.82, 2.45], "Al11": [1.69, 1.82, 9.35], "Al12": [5.55, 7.2, 3.31], "Al13": [10.15, 10.46, 10.35], "Al14": [8.52, 5.2, 7.94], "Al15": [10.39, 1.71, 5.35], "Al16": [9.75, 10.48, 2.83], "Al17": [2.32, 9.44, 0.17], "Al18": [3.51, 9.02, 5.2], "Al19": [0.51, 7.87, 9.12], "Al20": [1.7, 11.08, 6.83], "O21": [8.63, 7.05, 11.61], "O22": [9.28, 9.27, 5.56], "O23": [7.06, 4.76, 7.01], "O24": [3.32, 0.02, 4.25], "O25": [10.43, 8.75, 7.73], "O26": [4.67, 5.93, 2.3], "O27": [8.99, 6.41, 6.73], "O28": [6.18, 1.02, -0.25], "O29": [7.41, 1.8, 1.68], "O30": [6.36, 7.21, 7.3], "O31": [5.49, 0.22, 2.3], "O32": [6.04, 6.27, 0.26], "O33": [1.94, 3.55, 8.69], "O34": [9.99, 4.17, 8.03], "O35": [9.24, 3.93, 2.27], "O36": [2.39, 9.46, 6.8], "O37": [4.09, 9.04, 0.71], "O38": [6.7, 1.2, 4.71], "O39": [6.93, 7.88, 4.49], "O40": [4.21, 8.38, 3.57], "O41": [0.64, 4.02, 0.69], "O42": [9.15, 10.62, 1.08], "O43": [0.5, 9.16, -0.08], "O44": [4.7, 9.33, 8.39], "O45": [0.96, 0.86, 5.25], "O46": [6.14, 3.69, 0.49], "O47": [4.06, 6.75, 8.67], "O48": [0.84, 3.34, 3.15], "O49": [7.54, 2.78, 8.6], "O50": [1.65, 8.02, 4.74], "O51": [10.92, 3.38, 5.59], "O52": [9.26, 1.2, 6.61], "O53": [9.32, 6.59, 4.29], "O54": [0.67, 1.4, 7.9], "O55": [0.88, 6.72, 7.64], "O56": [3.35, 5.02, 0.09], "O57": [2.49, 0.24, 9.57], "O58": [-0.05, 6.53, 10.08], "O59": [3.41, 3.38, 2.35], "O60": [6.54, 8.3, 1.95], "O61": [11.32, 0.77, 2.28], "O62": [11.07, 1.51, 10.19], "O63": [7.11, 5.95, 2.95], "O64": [2.27, 8.2, 9.41], "O65": [4.89, 4.11, 8.3], "O66": [5.38, 5.88, 4.95], "O67": [2.07, 9.42, 2.02], "O68": [2.35, 6.92, 1.37], "O69": [2.64, 5.55, 3.83], "O70": [3.66, 2.33, 10.12], "O71": [8.97, 2.99, 10.47], "O72": [9.2, 0.17, 8.93], "O73": [9.46, 1.5, 3.8], "O74": [3.62, 7.45, 6.23], "O75": [7.02, 8.71, 9.83], "O76": [3.27, 2.56, 4.76], "O77": [5.43, 3.31, 5.74], "O78": [3.28, 1.29, 7.22], "O79": [8.42, 4.11, 4.71], "O80": [0.2, 5.95, 2.46], "O81": [8.19, 5.76, 9.53], "O82": [10.3, 8.76, 2.85], "O83": [5.84, 3.52, 2.98], "O84": [8.05, 9.89, 3.18], "O85": [5.15, 9.82, 5.7], "O86": [5.7, 1.45, 7.48], "O87": [7.44, 9.72, 7.21], "O88": [2.92, 5.02, 6.4], "O89": [0.59, 5.84, 5.43], "O90": [3.26, 0.96, 1.84], "Zr91": [4.24, 4.26, 4.19], "Zr92": [4.08, 6.97, 0.2], "Zr93": [8.42, 7.77, 2.87], "Zr94": [7.63, 2.58, 3.56], "Zr95": [2.12, 1.52, 3.42], "Zr96": [1.18, 7.86, 2.78], "Zr97": [10.49, 2.47, 1.46], "Zr98": [7.51, 5.91, 5.24], "Zr99": [4.69, 1.32, 5.65], "Zr100": [6.97, 10.15, 1.22], "Zr101": [7.13, 9.82, 5.18], "Zr102": [10.48, 7.59, 5.98], "Zr103": [9.57, 2.16, 8.51], "Zr104": [4.47, 0.68, 8.89], "Zr105": [0.96, 4.65, 7.22], "Zr106": [4.93, 2.12, 1.46], "Zr107": [10.36, 4.63, 3.93], "Zr108": [2.13, 4.92, 1.82], "Zr109": [9.77, 5.38, 10.95], "Mn110": [4.92, 5.83, 7.11]}}, "gap_in_hse06_ev": 5.45, "gap_in_r2scan_ev": 4.21, "levels": [{"charges": "+1/0", "above_valence_edge_in_hse06_ev": 0.76, "below_conduction_edge_in_hse06_ev": 4.68, "above_valence_edge_in_r2scan_ev": 0.0, "notes_on_hse06": ["Here the spin changes on the atoms beside the Mn, and hardly on the Mn itself."]}, {"charges": "0/−1", "above_valence_edge_in_hse06_ev": 2.31, "below_conduction_edge_in_hse06_ev": 3.13, "above_valence_edge_in_r2scan_ev": 2.06}, {"charges": "−1/−2", "above_valence_edge_in_hse06_ev": 3.16, "below_conduction_edge_in_hse06_ev": 2.28, "above_valence_edge_in_r2scan_ev": 2.76}], "vertical_levels": [{"from_charge": "+1", "to_charge": "0", "above_valence_edge_in_hse06_ev": 2.57, "below_conduction_edge_in_hse06_ev": 2.87}, {"from_charge": "0", "to_charge": "−1", "above_valence_edge_in_hse06_ev": 3.85, "below_conduction_edge_in_hse06_ev": 1.59}, {"from_charge": "−1", "to_charge": "0", "above_valence_edge_in_hse06_ev": 0.9, "below_conduction_edge_in_hse06_ev": 4.55}, {"from_charge": "−1", "to_charge": "−2", "above_valence_edge_in_hse06_ev": 5.07, "below_conduction_edge_in_hse06_ev": 0.37}, {"from_charge": "−2", "to_charge": "−1", "above_valence_edge_in_hse06_ev": 1.62, "below_conduction_edge_in_hse06_ev": 3.82}], "u_by_charge_in_hse06_ev": {"−1": 0.85}, "states_in_hse06": [{"charge": "+1", "unpaired_electrons": 4, "carriers": "on or beside the defect", "lowest_of_the_charges_tried_at_fermi_levels": "below 0.76 eV", "formation_energy_in_r2scan_ev": 5.6, "correction_included_in_hse06_ev": 0.01, "bonds_of_the_added_Mn": "O at 1.84, O at 1.89, O at 1.90, O at 1.91, O at 1.92, O at 1.93 Å", "atoms_with_most_spin": [{"atom": "Mn110", "spin": 2.86}, {"atom": "O30", "spin": 0.6, "from_the_added_atom_angstrom": 1.9, "bonds": "Al at 1.82, Mn at 1.89 Å"}, {"atom": "O47", "spin": 0.43, "from_the_added_atom_angstrom": 1.8, "bonds": "Mn at 1.84, Al at 1.93, Zr at 2.24 Å"}], "other_minima": [{"uncorrected_energy_over_this_in_hse06_ev": -0.11, "unpaired_electrons": 4, "carriers": "some trapped elsewhere in the film"}, {"uncorrected_energy_over_this_in_hse06_ev": 0.1, "unpaired_electrons": 2}], "unpaired_electrons_tried_in_either_method": [0, 2, 4], "starts": {"HSE06": 3, "r²SCAN": 17}, "largest_force_ev_per_angstrom": 0.04, "relaxed_positions_of_atoms_that_moved_over_0.15_angstrom": {"Al3": [6.29, 8.72, 8.29], "Al11": [1.56, 1.8, 9.21], "Al12": [5.61, 7.31, 3.17], "O23": [7.27, 4.64, 6.95], "O27": [8.82, 6.5, 6.78], "O30": [5.96, 7.04, 7.68], "O35": [9.35, 4.0, 2.2], "O38": [6.69, 1.06, 4.7], "O50": [1.83, 8.0, 4.61], "O55": [0.71, 6.65, 7.72], "O58": [-0.01, 6.64, 10.23], "O65": [4.85, 4.34, 8.06], "O66": [5.32, 5.71, 5.32], "O70": [3.92, 2.45, 10.05], "O77": [5.61, 3.16, 5.59], "O87": [7.4, 9.52, 7.24], "O88": [2.91, 5.14, 6.53], "Zr98": [7.46, 5.74, 5.23], "Zr102": [10.36, 7.52, 6.06], "Mn110": [4.55, 5.96, 7.05]}}, {"charge": "0", "unpaired_electrons": 3, "carriers": "on or beside the defect", "lowest_of_the_charges_tried_at_fermi_levels": "above 0.76 eV and below 2.31 eV", "formation_energy_in_r2scan_ev": 5.6, "bonds_of_the_added_Mn": "O at 1.81, O at 1.84, O at 1.93, O at 1.95, O at 1.97, O at 2.02 Å", "atoms_with_most_spin": [{"atom": "Mn110", "spin": 2.92}], "unpaired_electrons_tried_in_either_method": [1, 3], "starts": {"HSE06": 1, "r²SCAN": 10}, "largest_force_ev_per_angstrom": 0.017, "relaxed_positions_of_atoms_that_moved_over_0.15_angstrom": {"Al3": [6.3, 8.59, 8.17], "Al11": [1.59, 1.81, 9.21], "Al12": [5.6, 7.28, 3.15], "O23": [7.34, 4.59, 6.95], "O27": [8.88, 6.5, 6.82], "O30": [6.14, 7.01, 7.35], "O47": [3.91, 6.73, 8.58], "O50": [1.83, 8.0, 4.6], "O58": [-0.07, 6.64, 10.19], "O65": [4.9, 4.36, 8.07], "O66": [5.32, 5.7, 5.27], "O70": [3.95, 2.42, 10.01], "O77": [5.6, 3.17, 5.6], "O87": [7.39, 9.57, 7.21], "O88": [2.89, 5.13, 6.51], "Zr98": [7.41, 5.84, 5.33], "Mn110": [4.62, 6.02, 7.08]}}, {"charge": "−1", "unpaired_electrons": 4, "carriers": "on or beside the defect", "lowest_of_the_charges_tried_at_fermi_levels": "above 2.31 eV and below 3.16 eV", "formation_energy_in_r2scan_ev": 7.66, "correction_included_in_hse06_ev": 0.22, "bonds_of_the_added_Mn": "O at 1.85, O at 1.89, O at 1.98, O at 2.11, O at 2.15, O at 2.29 Å", "atoms_with_most_spin": [{"atom": "Mn110", "spin": 3.75}], "unpaired_electrons_tried_in_either_method": [0, 2, 4], "starts": {"HSE06": 1, "r²SCAN": 12}, "largest_force_ev_per_angstrom": 0.008, "relaxed_positions_of_atoms_that_moved_over_0.15_angstrom": {"Al12": [5.58, 7.28, 3.18], "O23": [7.3, 4.61, 6.99], "O66": [5.37, 5.71, 5.23], "O70": [3.86, 2.36, 10.1], "O77": [5.58, 3.17, 5.64], "Zr98": [7.43, 5.9, 5.38], "Mn110": [4.82, 5.99, 7.11]}}, {"charge": "−2", "unpaired_electrons": 5, "carriers": "on or beside the defect", "lowest_of_the_charges_tried_at_fermi_levels": "above 3.16 eV", "formation_energy_in_r2scan_ev": 10.42, "correction_included_in_hse06_ev": 0.66, "bonds_of_the_added_Mn": "O at 2.01, O at 2.10, O at 2.15, O at 2.26, O at 2.27, O at 2.33 Å", "atoms_with_most_spin": [{"atom": "Mn110", "spin": 4.6}], "unpaired_electrons_tried_in_either_method": [1, 3, 5], "starts": {"HSE06": 1, "r²SCAN": 12}, "largest_force_ev_per_angstrom": 0.026, "relaxed_positions_of_atoms_that_moved_over_0.15_angstrom": {"Al3": [6.39, 8.6, 8.01], "Al8": [7.3, 7.18, 10.57], "Al12": [5.42, 6.96, 3.49], "O23": [7.23, 4.66, 7.03], "O26": [4.56, 5.74, 2.39], "O30": [6.48, 7.19, 6.99], "O39": [6.83, 7.9, 4.37], "O60": [6.91, 8.37, 1.53], "O63": [7.0, 6.02, 2.86], "O75": [7.13, 8.6, 9.59], "O88": [2.77, 4.97, 6.41], "Zr98": [7.42, 6.04, 5.47], "Zr100": [7.07, 10.28, 1.17]}}]}